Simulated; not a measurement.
{"formula": "MgIr2", "space_group": "P6_3/mmc", "property": "surface energy and work function", "of": {"face": "(0 0 0 1)", "termination": "half a plane of Ir, with Mg at 0.58 Å beneath it as cut"}, "method": {"name": "r²SCAN on a slab", "program": "dft", "known_error": "In our r²SCAN tests, work functions were 0.2 eV too low on average and up to 0.7 (37 faces of 16 crystals), and five elements' mean surface energies within 21% of measurement; compounds' are untested."}, "notes": ["The surface stress is rough: in our test on one face of a metal, it went from 0.8 to 1.9 N/m with the mesh and the thickness.", "The cut leaves half of one plane on each side, and a face that ends in a whole plane can have very different values.", "The cut breaks 38.9 Mg–Ir (3.04 Å), 13.0 Ir–Ir (2.60 Å) and 13.0 Mg–Mg (3.20 Å) bonds per nm², for the two new faces together.", "The slab is bare and stoichiometric. A learned potential (PET-OMat) chose its cut and starting positions, from which r²SCAN relaxed it. A reconstruction may have been missed, and no other thickness was tried.", "The values leave out spin–orbit coupling."], "structure": {"cell": {"a": 5.166, "c": 8.39}, "sites": [["Mg", "4f", "1/3", "2/3", 0.0695], ["Ir", "2a", 0, 0, 0], ["Ir", "6h", 0.828, 0.656, 0.25]], "relaxed_in": "r²SCAN", "starting_structure": "a measured one from the Crystallography Open Database", "slab": {"atoms": 48, "thickness_A": 16.8, "surface_cell": {"a": 5.17, "b": 8.95, "gamma": 90.0}}}, "values": {"surface_energy_J_per_m2": 2.21, "work_function_eV": 3.45, "tensile_surface_stress_averaged_over_directions_N_per_m": 1.9, "outer_atoms_move_out_from_slab_middle_A": {"Ir": 0.0}}, "ground_state": {"method": "r²SCAN", "program": "dft", "energy_above_hull_meV_per_atom": 16, "magnetic_order": "none"}, "notes_on_the_results": {"notes": ["Another cut of this face gives 2.21 J/m², as the mean of its two sides.", "Another cut of this face gives 2.22 J/m², as the mean of its two sides."]}, "run_times": {"this_property": ["The learned potential PET-OMat, first guess at the structure, which DFT may not use (12 atoms): 7 s on 4 vCPUs (Intel Xeon).", "The learned potential PET-OMat, screening and relaxations of candidate slabs, 3 runs (at most 112 atoms): from 73 s (1 face) to 3.3 min (12 faces) on 16 vCPUs, summing to 5.8 min.", "r²SCAN relaxation in a fixed cell (48 atoms, 21 k-points, cell with vacuum, 6 steps): 37 s on 16 vCPUs (AMD EPYC 9R45).", "r²SCAN single point, 3 runs: from 80 s (12 atoms, 1,210 k-points) to 3.7 min (48 atoms, 55 k-points, cell with vacuum) on 4 vCPUs (Intel Xeon), summing to 7.9 min.", "r²SCAN relaxation in a fixed cell, 4 runs (cell with vacuum): from 21 s (24 atoms, 49 k-points, 6 steps) to 95 s (48 atoms, 35 k-points, 5 steps) on 16 vCPUs (AMD EPYC), summing to 3.8 min.", "r²SCAN single point, 5 runs: from 20 s (24 atoms, 121 k-points, cell with vacuum) to 2.0 min (48 atoms, 77 k-points, cell with vacuum) on 16 vCPUs (AMD EPYC), summing to 5.0 min.", "r²SCAN single point (12 atoms, 968 k-points): 25 s on 4 vCPUs (AMD EPYC).", "Together these used 4.6 vCPU-hours.", "These runs were for 5 cuts of its faces together."]}}